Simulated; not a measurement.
{"property": "capture of carriers at a defect's level", "host": "4H-SiC", "formula": "SiC", "space_group": "P6_3mc", "defect": "As on a site of Si next to an interstitial H", "symbol": "As_Si–H_i", "level": "(+1/0)", "lies_on": "the quasi-cubic site of Si", "method": "Every value is calculated by DFT, and not measured, in our plane-wave PAW DFT code. Each is under its method's name: the screened hybrid HSE06; DD-r²SCAN, which is r²SCAN with a share of 1/ε∞ = 0.151 of unscreened exact exchange; the middle-range hybrid HISS; or plain r²SCAN, whose gap is too narrow. The cell has 160 sites, on r²SCAN's lattice, with a shifted 2×2×2 k-mesh and smooth cutoffs centred on 480 eV (HSE06 and HISS) and 510 eV (DD-r²SCAN and r²SCAN). Each charge's start came from a search of many sites, shapes and spins in r²SCAN and HSE06, on an earlier build. HSE06 relaxed those starts. To find two states that a downhill path joins, one charge's structure is then given the other charge and relaxed. Each method relaxed both states at those spins, and followed each along the line through the minima, with closed shells kept unpolarised. Lower electronic states were searched for at both minima's structures, and not at the other points. The points take a looser SCF tolerance than the default, which moved a test's energy by under 0.2 meV. Where the carrier leaves its orbital on the defect, the difference of the two curves is extended as a straight line. Levels have Kumagai and Oba's correction (Phys. Rev. B 89, 195205), and count from that method's own band edges. The ions beyond the cell are added, as a second vibration that a point charge displaces, to the relaxation energies, Huang–Rhys factors, light, barriers and cross-sections. Cross-sections follow Alkauskas, Yan and Van de Walle (Phys. Rev. B 90, 075202), on each method's anharmonic curves. All take HSE06's electron–phonon coupling with the bands within 26 meV of the edge, uncorrected for the cell's charge, and a point charge's Sommerfeld factor at HSE06's harmonic mean mass. That analysis is by our own code. There is no spin–orbit coupling, dispersion term, vibrational entropy or narrowing of the gap by vibrations.", "lab_check": {"result": "This kind missed most of the marks that were set before it was compared with measurements. Only its levels passed. The figures are HSE06's, mostly for Si, Ge and GaN, and no gate oxide or silicon nitride was checked.", "levels": "Passed in HSE06 and DD-r²SCAN, and missed in the other two. 55 of 57 were found, and missed by 0.13 eV on average (10% of the gap), and by up to 0.67. DD-r²SCAN's missed by 0.13, HISS's by 0.18 and r²SCAN's by 0.28. Differences within a host missed by 0.14 eV, which is 90% of their mean size, though those over 0.2 eV had the right sign in 93% of pairs. The only three in oxides (Ga₂O₃ and ZnO) were all about 0.4 eV too shallow (34 to 71% of their depth). HSE06's gaps of GaN and AlN are 8% too narrow, and the other hybrids' 5 to 16% too wide. Oxides' gaps may be further off.", "relaxation_energies": "Missed. 20 were too large by 0.17 eV on average (53% of the measured mean), as an offset and not a factor, and the other hybrids' were larger still. In GaN about 0.07 eV of that comes from how the measured ones are defined. Changes within a host were good to 28%, and those over 0.1 eV had the right sign in 96% of pairs. Ten phonon energies were 37% too low, largely as they leave out the ions beyond the cell.", "light": "Missed. All 16 energies were too low, by 0.45 eV on average (17%; DD-r²SCAN's missed by 12% and HISS's by 11%) and by up to 1.3 in ZnO, though changes over 0.2 eV within a host all had the right sign. Ten widths in GaN were within 11% on average, but their order was unreliable.", "cross_sections": "Missed badly. 30 of 44 got a value. The 16 that release under three times their relaxation energy were off by a median factor of 10, and by up to 10⁵. The other 14 were off by a median factor of about 6,000, and by up to 10¹⁰ or more, nearly all too low, as were all 7 at attractive centres.", "barriers": "Missed. The cross-sections' own had a value for only 11, which missed by 0.02 eV on average, or as much as their size. Of the 16 classical barriers on the curves, 8 were under 0.1 eV, and the rest were 0.12 to 2.3 eV. So a high barrier or a small cross-section here doesn't show that the real capture is slow."}, "known_error": "A random sample, of 69 levels of 25 defects, was repeated in HSE06 in a cell about twice as large, at one k-point. In gaps over 2 eV the levels moved by 0.3% of the gap on average, the relaxation energies by 1.5% of their mean and the barriers by 5% of theirs. In narrower gaps those were 1.3%, 7% and 27%, the last mostly in a few cases. Cross-sections typically moved under twofold, but at worst by over 10⁵ (in Ge). By the later, fuller set of those repeats, about one in nine distances between the minima, and one in seven Huang–Rhys factors, moved by 10% or more. Searching 26 crossings in all coordinates changed their barriers by about 20% of their mean, and lowered 5 by over 0.1 eV. In a small cell, VASP's HSE06 repeated 172 sums of the two relaxation energies to 0.3% of their mean in the wider gaps, and to 0.5% in the narrower. In one more it ended in another electronic state, and was 55% higher. A barrier that rests on an extended curve is rough. Searching 61 defects again, with three times the random moves, found a lower state at 7 of their 183 stable charges (4%).", "definitions": "Q is the mass-weighted distance along the straight line from the higher charge's minimum (x = 0) to the lower's (x = 1). A charge's relaxation energy is its energy at the other's structure above its own minimum. Its phonon energy is from the cell's curvature along Q about that minimum, and its Huang–Rhys factor counts the phonons in its relaxation. A barrier on the curves is the least classical energy at which the two states meet, with the carrier at its band's edge. Tunnelling or a crossing off the line can make a real activation energy far lower, and a repulsive centre's field adds to it. Marcus's is (released − λ)²/4λ, for the mean relaxation energy λ, where the two are within twofold. A capture is inverted if it releases more than the final charge's relaxation energy. Light's energies are vertical ones, between the level and that band's edge. They're given where they lie in the gap and both charges keep the carrier on the defect, and don't show that it glows. A width is at half height, for a Gaussian. It takes one vibration along the line for all those in the cell, and so is narrower than they would give wherever soft and stiff ones both take part. A cross-section is for direct capture by many phonons alone, into one final structure, and is the coefficient over √(3kT/m), with the density-of-states mass. It leaves out capture through excited or hydrogen-like states, other vibrations, Auger capture and light, so a real one can be far larger. The carrier is taken to be in its band, though many oxides trap holes by themselves. A host's atom between the sites, with an empty site beside it, has sometimes just swung aside by about 1 Å, with its bonds whole. A small v is a vacancy.", "notes_with_values_in_HSE06_unless_they_name_another_method": ["Some of these results are doubtful; see the notes after them."], "band_gap_eV": {"HSE06": 3.14, "DD-r²SCAN": 3.5, "HISS": 3.68, "r²SCAN": 2.61}, "level_above_valence_band_eV": {"HSE06": 0.64, "DD-r²SCAN": 0.78, "HISS": 0.88, "r²SCAN": 0.3}, "distance_between_the_minima_u½Å": {"HSE06": 1.01, "DD-r²SCAN": 1.02, "HISS": 1.06, "r²SCAN": 0.96}, "longest_move_of_an_atom_Å": {"HSE06": 0.15, "DD-r²SCAN": 0.17, "HISS": 0.15, "r²SCAN": 0.16}, "part_of_each_relaxation_energy_from_ions_beyond_the_cell_eV": 0.09, "states": [{"charge": 1, "net_spin_μB": 1, "structure_in_HSE06": "One As lies on a 4-fold site of Si, with 4 C at 1.92 to 1.93 Å and 1 H at 2.09 Å. One H lies between the sites, with 3 Si at 1.84 to 1.85 Å, 1 As at 2.09 Å and 3 C at 2.09 to 2.11 Å. Those two atoms are 2.09 Å apart.", "relaxation_energy_eV": {"HSE06": 0.54, "DD-r²SCAN": 0.56, "HISS": 0.62, "r²SCAN": 0.47}, "phonon_energy_meV": {"HSE06": 61, "DD-r²SCAN": 62, "HISS": 64, "r²SCAN": 60}, "Huang_Rhys_factor": {"HSE06": 8.1, "DD-r²SCAN": 8.3, "HISS": 9.1, "r²SCAN": 7.2}}, {"charge": 0, "net_spin_μB": 0, "structure_in_HSE06": "One As lies on a 4-fold site of Si, with 1 H at 1.89 Å and 4 C at 1.93 to 1.96 Å. One H lies between the sites, with 3 Si at 1.79 to 1.81 Å and 1 As at 1.89 Å. Those two atoms are 1.89 Å apart.", "relaxation_energy_eV": {"HSE06": 0.62, "DD-r²SCAN": 0.66, "HISS": 0.71, "r²SCAN": 0.58}, "phonon_energy_meV": {"HSE06": 68, "DD-r²SCAN": 70, "HISS": 70, "r²SCAN": 69}, "Huang_Rhys_factor": {"HSE06": 8.6, "DD-r²SCAN": 8.9, "HISS": 9.6, "r²SCAN": 7.9}}], "electron_capture": {"reaction": "As_Si–H_i(+1) + e⁻ → As_Si–H_i(0)", "centre": "attractive", "energy_released_eV": {"HSE06": 2.5, "DD-r²SCAN": 2.73, "HISS": 2.8, "r²SCAN": 2.31}, "Marcus's_barrier_eV": {"HSE06": 1.59, "DD-r²SCAN": 1.84, "HISS": 1.71, "r²SCAN": 1.49}, "emitted_light_eV": {"HSE06": 1.88, "DD-r²SCAN": 2.06, "HISS": 2.09, "r²SCAN": 1.72}, "its_width_at_0_K_eV": {"HSE06": 0.51, "DD-r²SCAN": 0.53, "HISS": 0.55, "r²SCAN": 0.5}, "absorbed_light_that_frees_the_carrier_eV": {"HSE06": 3.04, "DD-r²SCAN": 3.28, "HISS": 3.42}, "doubts_on_the_cross_section": "In HSE06 the capture releases over three times its relaxation energy, where one vibration gives far too little, and other routes usually take over. An attractive centre often captures much faster through its hydrogen-like states.", "direct_multiphonon_cross_section_at_300_K_cm²": {"HSE06": 9.7e-23, "DD-r²SCAN": 9.7e-24, "HISS": 1.3e-23, "r²SCAN": 1.1e-21}, "its_range_among_the_hybrids_in_decades": 1.0, "in_HSE06": {"coupling_eV_per_u½Å": 0.043, "coupling_taken_at": "As_Si–H_i(0)", "Sommerfeld_factor_at_300_K": 9.5, "coefficient_at_300_K_cm³_per_s": 1.9e-15, "cross_section_cm²": {"150 K": 6.2e-23, "450 K": 3.7e-22}, "its_activation_energy_near_300_K_eV": 0.06}}, "hole_capture": {"reaction": "As_Si–H_i(0) + h⁺ → As_Si–H_i(+1)", "centre": "neutral", "energy_released_eV": {"HSE06": 0.64, "DD-r²SCAN": 0.78, "HISS": 0.88, "r²SCAN": 0.3}, "barrier_on_the_curves_eV": {"HSE06": 0.01, "DD-r²SCAN": 0.03, "HISS": 0.03, "r²SCAN": 0.02}, "Marcus's_barrier_eV": {"HSE06": 0.0, "DD-r²SCAN": 0.01, "HISS": 0.02, "r²SCAN": 0.02}, "emitted_light_eV": {"HSE06": 0.1, "DD-r²SCAN": 0.22, "HISS": 0.26}, "absorbed_light_that_frees_the_carrier_eV": {"HSE06": 1.26, "DD-r²SCAN": 1.44, "HISS": 1.59, "r²SCAN": 0.88}, "direct_multiphonon_cross_section_at_300_K_cm²": {"HSE06": 2.5e-16, "DD-r²SCAN": 1.8e-16, "HISS": 1.6e-16, "r²SCAN": 1.4e-16}, "its_range_among_the_hybrids_in_decades": 0.2, "in_HSE06": {"coupling_eV_per_u½Å": 0.0085, "coupling_taken_at": "As_Si–H_i(+1)", "Sommerfeld_factor_at_300_K": 1.0, "coefficient_at_300_K_cm³_per_s": 2.2e-09, "cross_section_cm²": {"150 K": 3.5e-16, "450 K": 2e-16}, "its_activation_energy_near_300_K_eV": -0.01}}, "agreement_between_methods": {"the_level_lies": {"in the gap's lower half": "HSE06, DD-r²SCAN, HISS and r²SCAN"}, "the_lower_barrier_on_the_curves_is": {"the hole's": "HSE06, DD-r²SCAN, HISS and r²SCAN"}, "the_electron's_capture_is": {"inverted": "HSE06, DD-r²SCAN, HISS and r²SCAN"}, "the_hole's_capture_is": {"inverted": "HSE06, DD-r²SCAN and HISS", "not inverted": "r²SCAN"}, "range_of_λ_among_the_hybrids_as_percent_of_its_mean": 14}, "atoms_in_HSE06": {"orbital_that_takes_the_carrier": "By Löwdin's projections at x = 0.5 and one k-point, which can make like atoms differ, it has 36% on H1 (mostly s), 7% on C7 (mostly p), 7% on C6 (mostly p) and 7% on C5 (mostly p), and 4% on the half of the atoms that is furthest from the defect.", "bonds_and_near_distances_that_change_most_Å_from_+1_to_0": ["Si1–C8 1.884 → 1.940", "C10–Si3 1.874 → 1.926", "Si2–C9 1.873 → 1.925", "C1–As1 1.923 → 1.958", "Si4–C6 1.884 → 1.860", "Si5–C5 1.885 → 1.861"], "columns": "atom | place at x = 0, in Å from the defect's middle | move to x = 1, in Å | moments at x = 0 and 1, in μB | Bader charges likewise", "nearest_atoms": ["As1 | 0.00 -0.98 -0.35 | 0.00 0.04 0.02 | 0.04 0.00 | 1.47 1.51", "H1 | 0.00 0.98 0.35 | 0.00 -0.15 -0.05 | 0.22 0.00 | -0.24 -0.69", "Si1 | 0.00 0.82 2.19 | 0.00 0.01 -0.09 | 0.06 0.00 | 2.84 2.85", "Si2 | 1.55 1.71 -0.35 | -0.07 -0.03 0.04 | 0.06 0.00 | 2.85 2.86", "Si3 | -1.55 1.71 -0.35 | 0.07 -0.03 0.03 | 0.06 0.00 | 2.85 2.86", "C1 | 0.00 -2.79 -0.99 | 0.00 0.01 0.00 | 0.02 0.00 | -2.37 -2.43", "C2 | -1.58 -0.09 -1.00 | -0.02 -0.01 -0.02 | 0.03 0.00 | -2.34 -2.36", "C3 | 1.58 -0.09 -1.00 | 0.02 -0.01 -0.02 | 0.03 0.00 | -2.34 -2.36", "C4 | 0.00 -1.00 1.58 | 0.00 -0.03 0.01 | 0.03 0.00 | -2.35 -2.37", "C5 | 1.56 1.70 1.55 | 0.02 0.02 0.02 | 0.07 0.00 | -2.79 -2.85", "C6 | -1.56 1.70 1.55 | -0.02 0.02 0.02 | 0.07 0.00 | -2.79 -2.85", "C7 | 0.00 2.60 -1.00 | 0.00 0.03 -0.01 | 0.07 0.00 | -2.79 -2.84", "Si4 | -1.54 3.47 2.17 | -0.01 0.00 0.00 | 0.01 0.00 | 2.86 2.86", "Si5 | 1.54 3.48 2.17 | 0.01 0.00 0.00 | 0.01 0.00 | 2.86 2.86", "C8 | 0.00 0.79 4.07 | 0.00 0.00 -0.03 | 0.02 0.00 | -2.85 -2.85", "C9 | 3.09 2.58 -0.98 | -0.03 -0.01 0.01 | 0.01 0.00 | -2.85 -2.85", "C10 | -3.09 2.57 -0.99 | 0.03 -0.02 0.01 | 0.01 0.00 | -2.85 -2.85"]}, "curves_in_HSE06": {"columns": "x | Q in u½Å | the cell's energy in eV above its own minimum, of As_Si–H_i(+1) | of As_Si–H_i(0). Brackets mark a point that the curve leaves out, as one charge's electrons are changing their state there or before it, and a dash one that wasn't obtained.", "points": ["-2.41 | -2.43 | 2.588 | (5.037)", "-1.15 | -1.16 | 0.600 | 2.258", "-0.56 | -0.56 | 0.141 | 1.244", "0.00 | 0.00 | 0.000 | 0.535", "0.25 | 0.25 | 0.028 | 0.306", "0.50 | 0.50 | 0.113 | 0.138", "0.75 | 0.76 | 0.253 | 0.035", "1.00 | 1.01 | 0.449 | 0.000", "1.50 | 1.51 | 1.008 | 0.148", "2.00 | 2.02 | (1.493) | 0.612", "2.50 | 2.52 | – | 1.414", "3.01 | 3.03 | – | 2.620"]}, "host_crystal": {"primitive_cell_Å": ["3.0779 0.0000 0.0000", "-1.5390 2.6655 0.0000", "0.0000 0.0000 10.0772"], "supercell_matrix": [[0, 4, 0], [2, -1, -1], [-5, -2, 0]], "nearest_image_Å": 12.3, "means_over_directions_in_r²SCAN": {"optical_permittivity": 6.64, "static_permittivity": 10.0, "mean_longitudinal_optical_phonon_meV": 121}, "masses_of_one_band_and_valley_in_HSE06": {"electron": {"density_of_states": 0.35, "harmonic_mean": 0.34}, "hole": {"density_of_states": 1.6, "harmonic_mean": 0.68}}}, "notes_on_the_results": {"notes_with_values_in_HSE06_unless_they_name_another_method": ["This As_Si–H_i(+1) lies 0.17 eV above the lowest that was found at that charge, and so is metastable. The level between the two charges' lowest states is at 0.81 eV from the valence band's edge.", "As_Si–H_i(+1) is never the lowest charge (a negative U), by at least 0.57 eV: +2 and 0 are equal at 1.38 eV from the valence band's edge, though their lowest states and its own aren't all on one kind of site."]}, "run_times": ["HSE06 relaxation and search for lower electronic states in our DFT code, 4 runs (161 atoms): 28 to 31 s each on one H100.", "HSE06 in our DFT code: both charges' relaxations, the points of both curves, and the searches for lower electronic states (161 atoms): 203 s on one H100.", "HSE06 relaxation of the perfect supercell, and band edges in the primitive cell, in our DFT code (160 atoms): 14 s on one H200.", "HSE06 electron–phonon couplings with the band edges in our DFT code (161 atoms): 158 s on one H100.", "DD-r²SCAN in our DFT code: both charges' relaxations, the points of both curves, and the searches for lower electronic states (161 atoms): 251 s on one H100.", "DD-r²SCAN relaxation of the perfect supercell, and band edges in the primitive cell, in our DFT code (160 atoms): 15 s on one H200.", "HISS in our DFT code: both charges' relaxations, the points of both curves, and the searches for lower electronic states (161 atoms): 330 s on one H100.", "HISS relaxation of the perfect supercell, and band edges in the primitive cell, in our DFT code (160 atoms): 38 s on one H200.", "r²SCAN in our DFT code: both charges' relaxations, the points of both curves, and the searches for lower electronic states (161 atoms): 1,155 s on 32 vCPUs (AMD EPYC 9755).", "r²SCAN relaxation of the perfect supercell, and band edges in the primitive cell, in our DFT code (160 atoms): 17 s on 32 vCPUs (AMD EPYC)."]}